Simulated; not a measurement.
{"formula": "NbS3", "space_group": "P2_1/m", "property": "plasma frequency and Fermi velocity", "method": {"name": "r²SCAN+rVV10", "program": "The DFT code and BoltzTraP2 26.3.1", "known_error": "In our tests on 28 metals, its plasma frequencies missed the measured ones by 13% in the median and were mostly too high, most of all in the magnets Fe and FeSn, at 1.7 and 2.6 times the measured."}, "notes": ["BoltzTraP2 interpolated the bands from 402 irreducible k-points. The sums over the Fermi surface are at 300 K, without spin–orbit coupling. The plasma frequency is Drude's, unscreened. All electrons are taken to have one mean free path λ, which isn't calculated. Correlations that make electrons heavier are left out.", "The remaining notes are on the crystal's structure and ground state.", "A crystal with this formula and space group has been made, but this one began from another, predicted structure, and needn't have the same arrangement of atoms."], "values": {"plasma_frequency_eV": 4.81, "rms_fermi_velocity_1e5_m_per_s": 7.46, "resistivity_times_mean_free_path_1e-16_ohm_m2": 18.7, "lowest_plasma_frequency_eV": 1.59, "highest_plasma_frequency_eV": 7.41, "resistivity_times_mean_free_path_along_best_axis_1e-16_ohm_m2": 10.2, "resistivity_times_mean_free_path_along_worst_axis_1e-16_ohm_m2": 85.7}, "structure": {"cell": {"a": 4.901, "b": 3.35, "c": 8.937, "beta": 97.89}, "sites": [["Nb", "2e", 0.2085, 0.25, 0.3354], ["S", "2e", 0.0709, 0.25, 0.8287], ["S", "2e", 0.5957, 0.25, 0.8299], ["S", "2e", 0.7378, 0.25, 0.451]], "relaxed_in": "r²SCAN+rVV10", "starting_structure": "a calculated one from the Alexandria database"}, "ground_state": {"method": "r²SCAN+rVV10", "program": "dft", "energy_above_hull_meV_per_atom": 49, "magnetic_order": "none"}, "notes_on_the_results": {"notes": ["The plasma frequency is 7.41 eV along a, 3.46 along b and 1.59 normal to the ab plane, with a root mean square of 4.81. On their own k-mesh, these sums have 0.29 states per eV and atom at the Fermi level.", "The resistivity times λ is 10.2 × 10⁻¹⁶ Ω m² along a, 19.7 along b and 85.7 normal to the ab plane, with a harmonic mean of 18.7.", "The remaining notes are on the crystal's structure and ground state.", "The crystal lies 49 meV per atom above another structure of this formula, one from the Materials Project in space group P2_1/m too but with its atoms arranged differently."]}, "run_times": {"this_property": ["r²SCAN+rVV10 single point with band energies, 3 runs (8 atoms, 288 k-points): from 7 s (bands at 145 k-points) to 17 s (bands at 320 k-points) on 16 vCPUs (AMD EPYC), summing to 32 s.", "BoltzTraP2, band interpolation and Boltzmann transport, 2 runs (8 atoms, 4 bands): 6 s (145 irreducible k-points) and 6 s (402 irreducible k-points) on 4 vCPUs (AMD EPYC).", "Together these used 9.3 vCPU-minutes."]}}